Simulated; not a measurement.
{"formula": "Sc4NiPd", "space_group": "F-43m", "property": "electric field gradients and quadrupole couplings", "method": {"name": "r²SCAN", "program": "our DFT code", "known_error": "In our tests on 74 crystals, 83 quadrupole couplings of various elements lay typically 10% from the measured ones, and within 25% four times in five, though small ones can be far off."}, "notes": ["The gradients are for atoms at rest. Vzz is the tensor's principal value of largest size. A coupling is the size of eQVzz/h, for the isotope's tabulated quadrupole moment Q (Stone, IAEA, INDC(NDS)-0833, 2021). A site's number counts its element's sites in the structure's order.", "The gradient at Pd is what is left of large parts that cancel. In our repeats of gradients over 0.3 × 10²¹ V/m² that passed our other checks, our DFT code's and VASP's sizes differed by over a quarter at 3 of 36 sites of Pd and 12 of 55 of Pt.", "The gradient at Ni is less sure than the known error says. In our repeats of gradients over 0.3 × 10²¹ V/m² that passed our other checks, our DFT code's and VASP's sizes differed by over a quarter at 17 of 48 sites of Ni and 12 of 44 of Ir, against 4% of all others."], "caution": "Some of these results are doubtful; see the notes after them.", "structure": {"cell": {"a": 12.274}, "sites": [["Sc", "16e", 0.109, 0.109, 0.109], ["Sc", "24f", 0.314, 0, 0], ["Sc", "24g", 0.5622, 0.25, 0.25], ["Ni", "16e", 0.8969, 0.8969, 0.8969], ["Pd", "16e", 0.3353, 0.3353, 0.3353]], "relaxed_in": "r²SCAN", "starting_structure": "a guess, made by putting other elements into another crystal's structure, and relaxing or resizing it with learned potentials"}, "values": {"sites": {"Sc1": {"Vzz_1e21_V_per_m2": -0.27, "asymmetry": 0.0, "Vzz_axis": "along ⟨111⟩", "isotope": "45Sc", "quadrupole_coupling_size_MHz": 1.46, "highest_NQR_line_MHz": 0.312}, "Sc2": {"Vzz_1e21_V_per_m2": -1.44, "asymmetry": 0.4, "Vzz_axis": "along ⟨110⟩ (towards a neighbouring Pd)", "isotope": "45Sc", "quadrupole_coupling_size_MHz": 7.64, "highest_NQR_line_MHz": 1.61}, "Sc3": {"Vzz_1e21_V_per_m2": -3.6, "asymmetry": 0.03, "Vzz_axis": "along ⟨110⟩ (towards a neighbouring Ni)", "isotope": "45Sc", "quadrupole_coupling_size_MHz": 19.2, "highest_NQR_line_MHz": 4.11}, "Ni": {"Vzz_1e21_V_per_m2": 5.67, "asymmetry": 0.0, "isotope": "61Ni", "quadrupole_coupling_size_MHz": 22.2, "highest_NQR_line_MHz": 11.1}, "Pd": {"Vzz_1e21_V_per_m2": 1.15, "asymmetry": 0.0, "isotope": "105Pd", "quadrupole_coupling_size_MHz": 18.3, "highest_NQR_line_MHz": 5.5}}}, "ground_state": {"method": "r²SCAN", "program": "our DFT code", "energy_above_hull_meV_per_atom": 0, "magnetic_order": "none"}, "notes_on_the_results": {"notes": ["At Ni and Pd, a coarser mesh of k-points may change the gradient by up to a quarter, or by 0.04 × 10²¹ V/m² where it is small."]}, "run_times": {"this_property": ["Our DFT code, r²SCAN single point with electric field gradients (24 atoms, 432 k-points): 21 s on 16 vCPUs (AMD EPYC).", "Our DFT code, r²SCAN single point with electric field gradients (24 atoms, 6×6×6 k-mesh): 76 s on 4 vCPUs (Intel Xeon).", "Together these used 11 vCPU-minutes."]}}